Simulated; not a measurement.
{"formula": "Ca3Ag4In4", "space_group": "Immm", "property": "electric field gradients and quadrupole couplings", "method": {"name": "r²SCAN", "program": "dft", "known_error": "In our tests on 74 crystals, 83 quadrupole couplings of various elements lay typically 10% from the measured ones, and within 25% four times in five, though small ones can be far off."}, "notes": ["The gradients are for atoms at rest. Vzz is the tensor's principal value of largest size. A coupling is the size of eQVzz/h, for the isotope's tabulated quadrupole moment Q (Stone, IAEA, INDC(NDS)-0833, 2021). A site's number counts its element's sites in the structure's order.", "Spin–orbit coupling is left out, which can move the gradients at and beside In. In our tests it moved some heavy elements' by next to nothing, and Bi's in Bi₂Se₃ by over half."], "caution": "Some of these results are doubtful; see the notes after them.", "values": {"sites": {"Ca1": {"Vzz_1e21_V_per_m2": 0.83, "asymmetry": 0.5, "isotope": "43Ca", "quadrupole_coupling_size_MHz": 0.822, "highest_NQR_line_MHz": 0.171}, "Ca2": {"Vzz_1e21_V_per_m2": 1.15, "asymmetry": 0.45, "isotope": "43Ca", "quadrupole_coupling_size_MHz": 1.13, "highest_NQR_line_MHz": 0.238}, "Ag1": {"Vzz_1e21_V_per_m2": -9.5, "asymmetry": 0.54}, "Ag2": {"Vzz_1e21_V_per_m2": 5.62, "asymmetry": 0.72}, "In": {"Vzz_1e21_V_per_m2": -5.59, "asymmetry": 0.82, "Vzz_axis": "at 35° to its shortest bond (to Ag)", "isotope": "115In", "quadrupole_coupling_size_MHz": 104, "highest_NQR_line_MHz": 16.4}}}, "structure": {"cell": {"a": 4.546, "b": 7.727, "c": 15.301}, "sites": [["Ca", "2a", 0, 0, 0], ["Ca", "4j", 0.5, 0, 0.3743], ["Ag", "4h", 0, 0.1825, 0.5], ["Ag", "4i", 0, 0, 0.2178], ["In", "8l", 0, 0.3026, 0.3294]], "relaxed_in": "r²SCAN", "starting_structure": "a calculated one from the Alexandria database"}, "ground_state": {"method": "r²SCAN", "program": "dft", "energy_above_hull_meV_per_atom": 41, "magnetic_order": "none"}, "notes_on_the_results": {"notes": ["By Löwdin's projections, In's p orbital along the axis of Vzz holds 0.90 electrons, and the two across it 0.82 each on average. These counts move charge from anions to cations, so they compare only between sites with like neighbours, and to about 0.03 electron. In our tests an imbalance of under 0.2 electron followed the gradient poorly.", "At Ca1, Ca2, Ag1 and Ag2, a coarser mesh of k-points may change the gradient by up to a quarter, or by 0.04 × 10²¹ V/m² where it is small.", "Where the asymmetry is near 1, Vzz's sign and axis say little."]}, "run_times": {"this_property": ["r²SCAN single point with electric field gradients, 2 runs (11 atoms): 10 s (384 k-points) and 19 s (784 k-points) on 16 vCPUs (AMD EPYC).", "r²SCAN single point (11 atoms, 384 k-points): 19 s on 16 vCPUs (AMD EPYC).", "Together these used 13 vCPU-minutes."]}}